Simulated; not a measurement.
{"formula": "TiV2Ir", "space_group": "P4_2/mmc", "property": "orbital make-up of the electronic states", "method": {"name": "r²SCAN, with Löwdin's projections of the states", "program": "our DFT code", "known_error": "In our tests on 61 crystals, our DFT code and VASP agreed within 0.05 eV on a centre and 1 point on a share nine times in ten, but another choice of orbitals often changes a share by 10 to 60% of itself, and typically moves a centre by 0.1 eV, or by 0.3 for an early metal's d and 0.7 for a metal's p."}, "notes": ["Our DFT code projects the states on free atoms' orbitals, made orthogonal by Löwdin's method, and our own script averages over energy, so counts and shares are approximate.", "A shell's centre is the mean energy of the middle 80% of its filled states, over all its element's atoms, and its marks are the means around their 10% and 90% points. Its count includes its share of the bonds, so a formally empty shell has one too.", "Energies are from the Fermi level, and states are counted down to −12 eV, or −17 for Ti 3d and V 3d. A shell may have gaps between its marks, so its centre is a mean and needn't be a level. Weight in a distant band can pull a mark far out, and the centre too.", "Densities of states are of both spins, and are converged to about 5%, except beside narrow peaks and in dips. Those at the Fermi level are averaged over about 0.1 eV, so beside a steep edge they take in its tail.", "The rest of the states lies in shells that aren't named, such as most elements' outer s, or in no orbital, as between the atoms. Most metals' empty p shells aren't projected on, so their neighbours' counts and shares take in part of that weight.", "These states are calculated without spin–orbit coupling, which would split Ir 5d."], "caution": "The crystal's structure or ground state is in some doubt; see the notes after the results.", "structure": {"cell": {"a": 4.8, "c": 4.902}, "sites": [["Ti", "2e", 0, 0, 0.25], ["V", "4k", 0.2524, 0.5, 0.5], ["Ir", "2c", 0, 0.5, 0]], "relaxed_in": "r²SCAN", "starting_structure": "a calculated one from the Open Quantum Materials Database"}, "values": {"filled_shells": {"Ti 3d": {"electrons_per_atom": 3.0, "centre_eV": -1.88, "lower_mark_eV": -4.5, "upper_mark_eV": -0.4}, "V 3d": {"electrons_per_atom": 3.9, "centre_eV": -1.7, "lower_mark_eV": -4.2, "upper_mark_eV": -0.4}, "Ir 5d": {"electrons_per_atom": 7.9, "centre_eV": -3.69, "lower_mark_eV": -4.6, "upper_mark_eV": -2.0}}, "states_at_the_fermi_level_per_eV_per_atom": 0.63, "mean_states_per_eV_per_atom_in_ranges_from_the_fermi_level": {"−1.5 to 0 eV": 1.36, "−0.3 to 0 eV": 0.75, "0 to 0.3 eV": 0.56, "0 to 1.5 eV": 1.02}, "shares_at_the_fermi_level_percent": {"V 3d": 53, "Ti 3d": 25, "Ir 5d": 10, "the rest": 13}, "states_at_the_fermi_level_per_eV_per_atom_of_its_element": {"Ti 3d": 0.61, "V 3d": 0.66, "Ir 5d": 0.24}}, "ground_state": {"method": "r²SCAN", "program": "our DFT code", "energy_above_hull_meV_per_atom": 43, "magnetic_order": "antiferromagnetic", "kind_of_order_is_decided_in_this_method": false}, "notes_on_the_results": {"notes": ["Within 1.5 eV of the Fermi level the density of states, per eV and atom and averaged over about 0.1 eV, is highest (2.06) at −1.25 eV. It stays above half of that from −1.53 to −0.53 eV, which reaches beyond those 1.5 eV. Within 1.5 eV of the Fermi level it is lowest (0.53) at +0.25 eV.", "The remaining notes are on the crystal's structure and ground state.", "The magnetic order is undecided, since the lowest states are too close to rank with confidence. Only some starts reach its moments, and DFT often gives such a metal moments that the real one lacks, so this one's may not be real."]}, "run_times": {"this_property": ["Our DFT code, r²SCAN single point with density of states (16 atoms, 252 k-points, 1,400-point k-mesh for the density of states, spin-polarised): 52 s on 16 vCPUs (AMD EPYC)."]}}